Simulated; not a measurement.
{"material": "amorphous SiO₂/largely crystalline HfO₂ with an oxide layer of 75% Nb and 25% Be", "family": "dipole layers between amorphous silica and largely crystalline hafnia", "design": {"dopant": "Nb", "codopant": "Be", "share": 25}, "added_cations_1e14_per_cm2": {"Be": 1.81, "Nb": 5.44}, "method": "Learned potentials made this structure. NEP89 quenched the two films, and PET-MAD relaxed them, and then, with every mass set to 25 u, melted the middle of the stack at 5000 K, held it at 3200 K for 4.5 ps, cooled it to 1400 K in 9 ps and then to 100 K, and relaxed it. r²SCAN at 500 eV (PAW, Γ point, dipole correction) then relaxed it for up to 12 steps, towards 0.12 eV/Å. Atoms tagged 0 stayed where the potentials put them, and those tagged 2 moved as one body. The undoped stacks' and crystalline oxides' values were calculated beforehand in the DFT code, with the same PAW files. A threshold shift is the vacuum step of a blank, which is the same stack with a layer of HfO₂, less this stack's.", "check_against_measurements": "This method missed its check: for six elements, differences between mean shifts were 0.32 V off, where 0.25 was allowed and predicting no change gives 0.44. That supports a large change's direction, and not its size. The other quantities are unchecked. No measured shift was compared for Be. No measured shift was compared for Nb.", "limits": "There is no silicon channel, gate metal or fixed charge, and the layer was put at the interface by hand. The potentials have no explicit long-range electrostatics. PET-MAD's energies favour large dipoles more than r²SCAN's do, so it probably exaggerates differences between layers. The slab's free faces can set its gap. The melt's height is fixed by an assumed volume for each oxide, which the added thickness mostly repeats.", "note": "This is one small glass. Its step scatters from glass to glass by 0.6 to 1.2 V, depending on the layer, so only the mean of many is a prediction. A state's shares are as the DFT code divides it among the atoms, and another division would give other shares.", "zero_of_the_shifts": "The blank only adds HfO₂ to HfO₂, which should shift nothing, yet its vacuum step lies 0.26 ± 0.05 V from that of the stack with no layer, for an unknown cause. So the zero of these shifts is unsure by about that much, and those from the blank were mostly more negative than the measured ones. This layer's mean shift is negative from the blank and positive from the stack with no layer, so the calculation doesn't show which way it moves a threshold.", "threshold_shift_of_all_cells_V": {"mean": -0.161, "standard_error": 0.064, "cells": 128, "mean_from_the_stack_with_no_layer": 0.104}, "r2SCAN": {"vacuum_step_hafnia_less_silica_eV": -1.623, "slab_gap_eV": 3.257, "highest_filled_state_shares": {"O": 0.95, "Si": 0.0, "Hf": 0.05, "Nb": 0.0, "Be": 0.0}, "lowest_empty_state_shares": {"O": 0.3, "Si": 0.0, "Hf": 0.02, "Nb": 0.67, "Be": 0.0}, "threshold_shift_V": 0.208, "largest_force_left_eV_per_angstrom": 1.098, "dopants": {"Be": {"effective_coordination_number": 3.15, "oxygen_bond_angstrom": 1.574, "share_of_its_oxygens_on_Si": 0.29, "share_of_its_oxygens_on_Hf": 0.57}, "Nb": {"effective_coordination_number": 5.02, "oxygen_bond_angstrom": 1.949, "share_of_its_oxygens_on_Si": 0.25, "share_of_its_oxygens_on_Hf": 0.5}}, "Si_O_Si_bridges": 44, "oxygens_on_one_Si": 8, "O_O_bonds": 0}, "structure_from_the_learned_potentials": {"cell_angstrom": [10.5, 10.5, 29.0], "elements": "O O O O O Si Si O Si Si Si O Si Si O O O Si O Si Si O O Si Si Si O O O O O Si O O O O O O O O Si O O O Si O O O O O O O O Si O O O Si Si O Si Si Si O Si O Si O O O O O Hf O O O Hf O Hf O O O O O O O Hf O O O Hf Hf O O O O Hf O O O O O O Hf Hf O Hf O Hf O O Hf O O Hf Hf O O Hf O Hf O Hf O Hf O Hf O O Hf O Hf O O Hf O O O O O O O Hf Hf O Nb O O Nb Nb O Be O O O Nb O O O Nb O Be O O O O O Nb O", "tags": "1010110000001111001011010011000100110011101000010101110010110100101101102112222212121122122122212121111111122221112221122112111222121212212112111111111111111111111111111", "positions_angstrom": [[10.01, 7.104, 14.068], [6.463, 9.793, 5.156], [6.481, 1.686, 12.51], [7.145, 3.904, 5.537], [4.093, 0.924, 13.492], [9.185, 0.87, 8.872], [5.062, 9.721, 5.994], [4.737, 3.018, 6.08], [2.286, 0.317, 6.074], [1.471, 7.931, 7.343], [6.609, 5.971, 8.429], [3.157, 4.156, 7.81], [2.163, 5.3, 11.756], [10.076, 7.077, 12.492], [10.218, 8.532, 11.857], [5.12, 10.212, 11.386], [5.326, 6.929, 8.055], [5.747, 4.28, 6.272], [3.492, 6.025, 12.279], [3.699, 2.698, 7.27], [10.171, 10.047, 11.326], [4.15, 1.991, 11.128], [3.79, 0.089, 5.438], [5.012, 1.091, 12.156], [8.681, 3.822, 6.105], [6.807, 9.943, 8.423], [9.47, 10.114, 9.842], [5.429, 7.768, 11.95], [4.597, 8.189, 5.884], [6.177, 4.528, 7.823], [0.676, 4.201, 8.449], [3.523, 1.511, 9.693], [8.748, 3.639, 7.725], [8.982, 10.395, 5.217], [0.794, 6.096, 12.016], [7.32, 4.408, 12.097], [1.889, 9.407, 6.785], [8.011, 6.479, 7.708], [9.711, 2.206, 9.62], [7.55, 0.868, 8.716], [2.134, 3.999, 9.057], [4.516, 2.015, 8.489], [7.373, 9.526, 12.426], [9.978, 0.842, 7.433], [9.97, 1.032, 5.817], [5.452, 10.163, 7.533], [8.366, 7.775, 5.394], [2.212, 2.477, 9.619], [2.732, 6.909, 7.09], [1.232, 10.309, 10.956], [0.962, 0.732, 5.21], [2.957, 8.379, 11.27], [3.21, 10.432, 9.477], [3.855, 7.596, 12.392], [9.45, 2.54, 5.458], [2.49, 1.681, 6.947], [6.852, 5.892, 10.009], [7.912, 9.303, 5.735], [6.238, 9.055, 11.368], [6.658, 9.028, 9.776], [9.066, 6.73, 6.449], [8.022, 5.387, 11.001], [4.341, 6.862, 6.745], [4.889, 5.607, 5.84], [2.218, 9.298, 10.143], [9.337, 5.275, 5.767], [9.727, 3.692, 8.993], [1.54, 8.317, 8.988], [0.046, 7.358, 6.779], [2.399, 5.098, 10.175], [9.178, 4.666, 10.147], [7.828, 9.237, 7.369], [9.634, 9.42, 22.304], [1.724, 2.721, 19.945], [1.113, 6.818, 16.315], [0.247, 0.67, 22.024], [6.965, 7.67, 23.395], [5.814, 2.42, 23.834], [4.374, 2.418, 22.315], [3.006, 9.412, 23.777], [9.375, 5.796, 20.205], [0.562, 5.92, 23.84], [1.524, 9.463, 14.371], [5.814, 5.923, 23.834], [9.168, 0.661, 18.166], [9.368, 2.51, 20.175], [6.966, 4.171, 23.4], [3.005, 5.915, 23.788], [1.652, 8.99, 19.579], [0.247, 4.168, 22.028], [9.631, 2.42, 22.307], [3.131, 7.675, 19.672], [2.969, 0.668, 21.829], [5.494, 4.168, 22.018], [3.006, 2.41, 23.793], [2.147, 3.835, 12.492], [9.633, 5.92, 22.303], [4.279, 2.396, 20.187], [0.562, 2.417, 23.844], [1.719, 6.142, 19.306], [1.176, 9.648, 16.764], [6.858, 2.307, 19.919], [6.739, 4.746, 15.096], [7.81, 0.431, 19.568], [8.05, 4.129, 19.645], [9.407, 4.122, 18.158], [0.078, 9.545, 18.468], [5.496, 7.666, 22.009], [4.377, 5.916, 22.314], [2.972, 7.656, 21.829], [8.253, 2.424, 23.772], [8.269, 7.55, 19.722], [0.917, 0.69, 19.188], [9.763, 7.66, 18.37], [1.714, 7.665, 23.414], [1.712, 4.165, 23.42], [8.222, 4.17, 21.815], [9.253, 9.451, 20.189], [5.469, 9.035, 17.448], [8.222, 0.674, 21.815], [6.963, 0.671, 23.398], [6.632, 3.778, 17.924], [2.786, 0.629, 19.776], [8.253, 9.421, 23.765], [0.199, 5.822, 17.912], [6.421, 7.507, 16.679], [0.175, 2.469, 18.617], [2.97, 4.158, 21.836], [0.563, 9.418, 23.841], [4.379, 9.416, 22.306], [7.248, 6.009, 18.88], [1.714, 0.666, 23.416], [6.398, 0.265, 14.773], [0.25, 7.671, 22.02], [7.238, 5.698, 16.8], [5.814, 9.42, 23.828], [8.254, 5.924, 23.767], [6.938, 9.027, 19.095], [8.224, 7.668, 21.812], [3.793, 7.968, 17.743], [4.137, 5.901, 20.198], [5.492, 0.67, 22.013], [2.804, 4.389, 19.629], [2.642, 8.39, 15.659], [4.82, 3.487, 13.513], [2.805, 2.758, 16.77], [8.092, 2.413, 14.184], [9.486, 0.544, 12.386], [5.439, 2.375, 18.585], [0.659, 0.347, 15.209], [3.546, 7.882, 13.974], [4.773, 0.466, 14.981], [9.156, 6.025, 16.391], [4.042, 1.912, 15.646], [2.553, 3.891, 15.248], [6.728, 3.566, 13.633], [6.146, 0.67, 18.084], [1.092, 1.806, 16.727], [9.338, 0.098, 14.996], [3.042, 2.792, 13.769], [3.598, 1.282, 18.063], [10.248, 6.707, 15.448], [4.136, 9.496, 20.122], [4.257, 9.722, 15.929], [1.512, 1.628, 14.114], [3.982, 3.789, 17.998], [8.671, 6.56, 11.852], [7.875, 0.498, 13.651], [1.448, 4.084, 17.866]]}, "structure_after_r2SCAN": {"cell_angstrom": [10.5, 10.5, 29.0], "elements": "O O O O O Si Si O Si Si Si O Si Si O O O Si O Si Si O O Si Si Si O O O O O Si O O O O O O O O Si O O O Si O O O O O O O O Si O O O Si Si O Si Si Si O Si O Si O O O O O Hf O O O Hf O Hf O O O O O O O Hf O O O Hf Hf O O O O Hf O O O O O O Hf Hf O Hf O Hf O O Hf O O Hf Hf O O Hf O Hf O Hf O Hf O Hf O O Hf O Hf O O Hf O O O O O O O Hf Hf O Nb O O Nb Nb O Be O O O Nb O O O Nb O Be O O O O O Nb O", "tags": "1010110000001111001011010011000100110011101000010101110010110100101101102112222212121122122122212121111111122221112221122112111222121212212112111111111111111111111111111", "positions_angstrom": [[10.093, 7.498, 13.942], [6.463, 9.793, 5.156], [6.501, 1.483, 12.503], [7.145, 3.904, 5.537], [4.064, 0.844, 13.344], [9.172, 0.945, 8.877], [5.062, 9.721, 5.994], [4.737, 3.018, 6.08], [2.286, 0.317, 6.074], [1.471, 7.931, 7.343], [6.609, 5.971, 8.429], [3.157, 4.156, 7.81], [2.163, 5.33, 11.661], [10.046, 7.048, 12.406], [10.096, 8.326, 11.421], [5.145, 10.11, 11.269], [5.326, 6.929, 8.055], [5.747, 4.28, 6.272], [3.494, 6.001, 12.242], [3.699, 2.698, 7.27], [10.233, 9.944, 11.343], [4.17, 1.925, 11.091], [3.79, 0.089, 5.438], [5.037, 0.97, 12.06], [8.681, 3.822, 6.105], [6.807, 9.943, 8.423], [9.449, 10.292, 9.959], [5.494, 7.689, 11.913], [4.597, 8.189, 5.884], [6.177, 4.528, 7.823], [0.676, 4.201, 8.449], [3.496, 1.512, 9.658], [8.748, 3.639, 7.725], [8.982, 10.395, 5.217], [0.778, 6.042, 12.042], [7.444, 4.093, 11.854], [1.889, 9.407, 6.785], [8.011, 6.479, 7.708], [9.676, 2.281, 9.64], [7.537, 0.88, 8.708], [2.135, 4.039, 9.044], [4.516, 2.015, 8.489], [7.416, 9.46, 12.388], [9.978, 0.842, 7.433], [9.97, 1.032, 5.817], [5.452, 10.163, 7.533], [8.366, 7.775, 5.394], [2.224, 2.523, 9.634], [2.732, 6.909, 7.09], [1.288, 10.211, 11.013], [0.962, 0.732, 5.21], [3.047, 8.316, 11.155], [3.168, 10.444, 9.428], [3.905, 7.562, 12.321], [9.45, 2.54, 5.458], [2.49, 1.681, 6.947], [6.861, 5.892, 10.016], [7.912, 9.303, 5.735], [6.288, 8.975, 11.317], [6.74, 8.975, 9.743], [9.066, 6.73, 6.449], [8.034, 5.325, 10.973], [4.341, 6.862, 6.745], [4.889, 5.607, 5.84], [2.248, 9.259, 10.106], [9.337, 5.275, 5.767], [9.73, 3.745, 8.977], [1.519, 8.312, 8.974], [0.046, 7.358, 6.779], [2.384, 5.231, 10.068], [9.248, 4.817, 10.058], [7.828, 9.237, 7.369], [9.497, 9.606, 21.862], [1.617, 2.844, 19.486], [1.086, 7.0, 16.145], [0.11, 0.856, 21.582], [6.828, 7.856, 22.952], [5.677, 2.606, 23.392], [4.238, 2.604, 21.872], [2.869, 9.598, 23.334], [9.317, 5.992, 19.723], [0.425, 6.106, 23.398], [1.462, 9.452, 13.926], [5.678, 6.109, 23.392], [9.014, 0.89, 17.726], [9.201, 2.65, 19.761], [6.829, 4.357, 22.958], [2.868, 6.101, 23.346], [1.638, 9.167, 18.872], [0.11, 4.354, 21.585], [9.494, 2.606, 21.864], [3.113, 7.835, 19.186], [2.832, 0.854, 21.387], [5.357, 4.354, 21.576], [2.869, 2.596, 23.351], [2.169, 3.797, 12.201], [9.496, 6.106, 21.86], [4.171, 2.637, 19.754], [0.425, 2.603, 23.402], [1.64, 6.304, 18.973], [1.059, 9.834, 16.27], [6.716, 2.503, 19.499], [6.838, 4.748, 14.733], [7.687, 0.658, 19.136], [7.886, 4.272, 19.222], [9.256, 4.243, 17.779], [-0.07, 9.748, 17.95], [5.359, 7.852, 21.566], [4.24, 6.102, 21.871], [2.835, 7.842, 21.386], [8.116, 2.61, 23.33], [8.137, 7.771, 19.276], [0.674, 0.809, 18.911], [9.625, 7.878, 17.943], [1.577, 7.851, 22.971], [1.576, 4.351, 22.978], [8.085, 4.356, 21.373], [9.115, 9.644, 19.739], [5.553, 9.231, 16.816], [8.085, 0.86, 21.372], [6.826, 0.857, 22.955], [6.48, 3.966, 17.514], [2.596, 0.722, 19.336], [8.116, 9.607, 23.322], [0.036, 5.962, 17.72], [6.449, 7.624, 16.123], [0.024, 2.59, 18.195], [2.833, 4.344, 21.394], [0.426, 9.604, 23.399], [4.242, 9.602, 21.864], [7.162, 6.183, 18.45], [1.578, 0.852, 22.973], [6.242, -0.071, 14.903], [0.113, 7.857, 21.577], [7.213, 5.838, 16.39], [5.677, 9.606, 23.385], [8.117, 6.11, 23.324], [6.846, 9.204, 18.555], [8.087, 7.854, 21.37], [3.878, 8.037, 17.305], [4.065, 6.057, 19.763], [5.355, 0.856, 21.57], [2.705, 4.535, 19.224], [2.52, 8.449, 15.463], [4.897, 3.447, 13.224], [2.598, 2.898, 16.417], [7.965, 2.168, 14.277], [9.808, 0.233, 12.744], [5.275, 2.566, 18.153], [0.508, 0.294, 14.602], [3.577, 7.919, 13.868], [4.5, 0.572, 14.878], [9.141, 6.146, 16.068], [4.009, 2.08, 15.358], [2.499, 3.97, 14.853], [6.758, 3.43, 13.441], [6.01, 0.872, 17.682], [0.924, 1.94, 16.317], [9.127, -0.157, 15.111], [3.073, 2.772, 13.474], [3.409, 1.464, 17.678], [10.258, 6.898, 15.275], [3.998, 9.66, 19.746], [3.93, 9.924, 15.732], [1.54, 1.659, 13.771], [3.831, 3.968, 17.573], [8.603, 6.356, 12.049], [7.761, 0.286, 13.821], [1.297, 4.247, 17.472]]}, "run_times": ["melt and quench of 2 cells with the learned potential PET-MAD, 64 runs (169 atoms): 3,645 to 6,798 s each on 4 vCPUs (AMD EPYC).", "r²SCAN relaxation, 128 runs (169 atoms): 113 to 1,267 s each on 16 vCPUs (AMD EPYC, Intel Xeon).", "HSE06 single point, 4 runs (169 atoms): 490 to 841 s each on 16 vCPUs (AMD EPYC, Intel Xeon)."]}